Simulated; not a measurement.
{"fragment": "BOC(CH3)(CHC(CH3)(O))", "formula": "BC5H7O2", "face": "Ru(10-11)", "about": "Part of a network of reactions for the thermal atomic layer deposition of Ru on itself. The slab was cut from the crystal at rev-vdW-DF2's lattice (a = 2.711, c = 4.276 Å), and is 6.5 Å thick, with its lowest 50% of atoms held. In rev-vdW-DF2 its surface energy is 10% above that of the lowest face that was tried, (0001). In rev-vdW-DF2's tests of this slab with Cl, CO and an adatom, a finer k-mesh than the energies' moved an energy of adsorption by up to 0.02 eV (1.0%), a wider cell (where the site was the same) by 0.008 eV (0.4%), and more held layers by 0.09 eV (4.8%), where the percentages are of those energies' mean size.", "method": "Plane-wave PAW DFT. rev-vdW-DF2 made the structures and vibrations, from starts that learned potentials proposed, and r²SCAN+rVV10, optB88-vdW and RPBE are single points on those structures. optB88-vdW is close kin to rev-vdW-DF2, so their agreement shows little, and RPBE has no dispersion, so it binds large fragments too weakly. A star marks what is adsorbed. Each fragment is alone in its cell on a clean face, where a film that grows is crowded and rough. Energies are electronic, with no zero-point energy unless they say so. The slab is Ru56, with its lowest 28 atoms held, in a cell of 0.93 nm² by 22.5 Å, with a dipole correction. Its k-mesh is 2×2 shifted for structures and 3×3 for energies, which are extrapolated from a Gaussian smearing of 0.2 eV. Each energy had a search for lower electronic states. rev-vdW-DF2's also tested for a magnet, and the other methods have spin only where it found one. Free molecules and solids were relaxed in rev-vdW-DF2 too, in cells and meshes of their own, and each method has one cutoff for them and the slab. Atoms count as bonded within 1.22 times the sum of their covalent radii plus 0.1 Å, and hollows of different stacking aren't told apart. Wavenumbers are with the slab held still, so by the reduced mass the stretch of a bond to one of its atoms is too low, by up to about half where that atom is much the lighter.", "search": "The learned potential PET-MAD relaxed 112 starts, which were made by docking it at random sites. It then tried 96 changes to the lowest. Another learned potential relaxed 144 more starts. DFT relaxed 5 of the proposed structures.", "known_errors": ["Against 9 binding energies of H, O and small molecules on Ru, Rh and Ir, derived from measurements, the mean absolute error was 0.33 eV (29% of the mean size) in rev-vdW-DF2, 0.49 (43%) in r²SCAN+rVV10, 0.33 (29%) in optB88-vdW and 0.29 (25%) in RPBE. In rev-vdW-DF2, all of them were too strong. RPBE's error is mostly that of NH₃ and two alkanes, which it binds too weakly or not at all. In rev-vdW-DF2, 7 differences between them of over 0.2 eV (0.61 on average) were 25% off, and 100% had the right sign. So rev-vdW-DF2 missed our pass mark (0.2 eV and 25%, with differences under 50% off and 85% right in sign). Trends between faces are barely tested. No measured case had a halogen, a precursor or a large ligand, or was on Mo or a compound.", "A random 75 early fragments were searched again, about three times as hard and from another seed. In rev-vdW-DF2 that found a state over 0.1 eV lower (3% of a mean formation energy) in 6 of them, by at most 0.8 eV. The larger ones among them had had about 50 to 65 starts on PET-MAD, where later ones have 112."], "first_starts_that_became_something_else_on_PET-MAD": {"cyclo[BC(CH3)(CHC(CH3)(O))O]*": 14, "cyclo[BC(CH3)(O)CHC(CH3)O]*": 2, "BOC(CC(CH3)(O))(CH3)* + H*": 1, "acac* + B*": 1}, "formation_energy_eV": {"reaction": "BH3(g) + 2 H2O(g) + 5 CH4(g) → BOC(CH3)(CHC(CH3)(O))* + 10 H2(g)", "rev-vdW-DF2": 0.84, "r²SCAN+rVV10": 1.11, "optB88-vdW": 1.0, "RPBE": 3.85, "range": "3.01 eV, 177% of their mean size (0.27 eV without RPBE)", "signs": "agree"}, "in_rev-vdW-DF2": {"bonded": "B to 4 Ru; C to 1 Ru (×2); C to 2 Ru; O to 2 Ru", "bonds_to_the_slab_Å": {"B1–Ru(s)": [2.2, 2.22, 2.24, 2.26], "C3–Ru(s)": [2.14], "C8–Ru(s)": [2.47, 2.5], "C10–Ru(s)": [2.17], "O15–Ru(s)": [2.13, 2.23]}, "own_bonds_Å": {"B1–O2": 1.4, "O2–C3": 1.45, "C3–C4": 1.51, "C3–C8": 1.46, "C8–C10": 1.45, "C10–C11": 1.51, "C10–O15": 1.39}, "bader_charge_e": -0.74, "bader_charges_e": {"B1": 0.69, "O2": -1.26, "C3": 0.32, "C4": 0.02, "C8": -0.13, "C10": 0.42, "C11": 0.03, "O15": -0.99}, "work_function_eV": {"clean": 5.2, "with_it": 4.63}, "d_band_centre_of_the_bonded_atoms_when_clean_eV": -1.38, "largest_move_of_a_slab_atom_Å": 0.1, "wavenumbers_cm-1": "89 125 134 162 197 223 227 250 263 315 328 370 383 407 439 464 497 555 606 749 801 848 903 972 979 997 1023 1084 1138 1200 1240 1342 1346 1356 1380 1406 1422 1429 2778 2909 2928 2971 3008 3018 3033", "poses_and_their_eV_above_it_on_the_structures_mesh": [["B to 4 Ru; C to 1 Ru (×2); C to 2 Ru; O to 2 Ru", 0.0], ["B to 4 Ru; C to 1 Ru (×3); O to 2 Ru", 0.06], ["B to 4 Ru; C to 1 Ru (×3); O to 1 Ru", 0.08], ["B to 4 Ru; C to 1 Ru (×3); O to 2 Ru", 0.16], ["B to 4 Ru; C to 1 Ru (×2); C to 2 Ru; O to 1 Ru", 0.2]], "structure_Å": "B1 0.00 0.00 1.02; O2 0.34 -0.46 2.29; C3 1.42 -1.36 1.94; C4 2.67 -0.97 2.69; H5 3.06 0.02 2.34; H6 2.41 -0.81 3.76; H7 3.46 -1.72 2.63; C8 0.99 -2.75 1.85; H9 -0.06 -2.90 2.14; C10 1.77 -3.98 1.86; C11 1.30 -5.08 2.80; H12 0.21 -5.16 2.79; H13 1.64 -4.85 3.82; H14 1.73 -6.05 2.50; O15 3.15 -3.94 1.70; Ru(s) 1.29 -1.34 -0.20; Ru(s) 1.26 1.38 -0.25; Ru(s) -1.41 1.38 0.05; Ru(s) -1.45 -1.36 -0.02; Ru(s) 1.20 -4.07 -0.23; Ru(s) 3.56 -2.74 0.00; Ru(s) 3.50 -5.41 0.06"}, "run_times": ["a search for a fragment's poses with the learned potential PET-MAD (71 atoms): 581 s on 16 vCPUs (AMD EPYC).", "relaxations with a learned potential, and not DFT (71 atoms): 24 s on one shared H100.", "rev-vdW-DF2 relaxation of a slab, 6 runs (56 to 71 atoms): 27 to 167 s each on 16 vCPUs (AMD EPYC, Intel Xeon).", "rev-vdW-DF2 single point on a slab, with a search for lower electronic states, 4 runs (56 to 71 atoms): 19 to 1,023 s each on 16 vCPUs (AMD EPYC, Intel Xeon).", "r²SCAN+rVV10 single point on a slab, with a search for lower electronic states, 2 runs (56 to 71 atoms): 134 to 287 s each on 16 vCPUs (AMD EPYC).", "optB88-vdW single point on a slab, with a search for lower electronic states, 2 runs (56 to 71 atoms): 45 s each on 16 vCPUs (AMD EPYC).", "RPBE single point on a slab, with a search for lower electronic states, 2 runs (56 to 71 atoms): 65 to 115 s each on 16 vCPUs (Intel Xeon).", "rev-vdW-DF2 force constants of an adsorbate by finite differences in the DFT code, 3 runs (71 atoms): 495 to 1,028 s each on 16 vCPUs (Intel Xeon)."]}